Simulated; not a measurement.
{"formula": "CaAl2O(BO3)2", "space_group": "R-3c", "property": "barrier to an ion's migration", "of": {"ion": "Ca", "charge": 2, "mechanism": "vacancy", "path": "the easiest"}, "method": {"name": "HSE06 in a supercell, on paths from nudged elastic bands in the learned potential PET-MAD", "program": "The DFT code, with UPET 0.3.1 and ASE 3.30 for the paths", "known_error": ""}, "notes": ["The barrier is the least energy, above the lowest form of one isolated vacancy, at which the hops that were found join into an endless path. The energy to make the vacancy, its binding to other defects, and zero-point motion are left out.", "The supercell has 96 atoms and repeats every 9.6 Å, with the crystal's lattice held. The vacancy is made by removing Ca²⁺, against a uniform background charge, so no polaron goes with it. The lattice is r²SCAN's, and HSE06's own could give another barrier. The potential has no notion of charge, so its own energies may be those of another charge.", "The potential's own figures and the size corrections come from structures that the learned potential PET-MAD relaxed and DFT didn't. The potential was trained on r²SCAN, and has no notion of charge.", "Each energy has its own size correction, for the strain between the defect and its periodic copies, which the potential finds in a cell of 288 atoms. By a sum over point charges, the charge's interaction with its copies makes the barrier too high by about 2.7 eV divided by the static permittivity, which wasn't calculated.", "HSE06 samples the supercell's whole zone with one special k-point.", "The search follows a limited number of forms and hops, and can miss a lower path.", "Fixed settings of the search for hops, unless a run says otherwise: BFGS relaxes the defect's forms to 0.015 eV/Å or for 150 steps, whichever comes first. Each hop is first relaxed halfway along, in up to 5 of the roomiest ways past the atoms in between. Only hops that may bear on a barrier, and a few more, get a band, by one of those ways. Another way gets one only if its middle lies below that band's top, so a lower way can be missed. A band starts with 5 to 9 images between its ends, and has springs of 1 eV/Å² and the improved tangent. FIRE moves it to 0.3 eV/Å or for 25 steps, and then, with its top image climbing and looser limits for the others, to 0.04 eV/Å or for 80 steps. A band that passes a resting place is split there. A top image that hasn't settled is then moved on its own, by BFGS. A hop is given up if its ends relax to other places, if over 0.12 eV/Å is left on its top image, or if an atom jumps over 2.2 Å between images. In a larger cell BFGS relaxes each form and saddle to 0.01 eV/Å or for 110 steps, with a saddle kept from moving along its unstable mode, or along its band if none is found. It counts as lost there if its fastest atom's distance to one of its 4 nearest neighbours changes by over 0.3 Å. Any band still running 120 minutes into the search is stopped, and so is any relaxation at 180 minutes.", "Fixed settings of the denser bands in PET-MAD: up to 12 hops that still have no saddle, and may decide the easiest path or the barrier that was asked for, get such bands from two starts, and keep the lower. Those have 7 to 35 images between their ends, whatever number the run has set, and springs of 5 eV/Å². FIRE moves them whole for up to 250 steps, and only then do their top images climb, by BFGS. They are given up 220 minutes into the search, and in this potential the search's other two limits on time are 180 minutes longer than usual.", "Fixed settings of DFT's correction of a hop: it takes up to 10 quasi-Newton steps, which start from the potential's force constants and move no atom over 0.2 Å. They end once the next is predicted to change the energy by under 0.02 eV, or 0.06 after the last that is allowed, and that change is added. A saddle whose first forces reach 0.15 eV/Å (rms) is also tested by a step off it, if any step is left. HSE06 takes its own such steps after the semilocal functional's, from that one's geometry and force constants wherever it has settled the cell.", "The remaining notes are on the crystal's structure and ground state.", "The gap in r²SCAN is typically 20 to 30% too narrow, by our tests."], "caution": "Some of these results are doubtful; see the notes after them.", "structure": {"cell": {"a": 4.821, "c": 46.675}, "sites": [["Ca", "6b", 0, 0, 0], ["Al", "12c", 0, 0, 0.2141], ["B", "12c", 0, 0, 0.1343], ["O", "6a", 0, 0, 0.25], ["O", "36f", 0.0316, 0.4032, 0.0314]], "relaxed_in": "r²SCAN", "starting_structure": "a calculated one from the Materials Project"}, "values": {"barrier_eV": 3.37, "path_crosses_the_crystal": "in the ab plane", "hops_calculated_in_DFT": [{"between": "two Ca sites", "length_Å": 4.82, "direction": "along a", "saddle_above_the_lowest_form_eV": 3.37}], "neighbours_of_the_moving_ion": {"at_the_limiting_saddle": "6 O at 2.31 to 2.50 Å and 2 B at 2.55 Å", "nearest_other_atom_there": "Al at 2.82 Å", "nearest_O_there_had_they_not_moved": "1.57 to 2.76 Å", "nearest_O_when_it_is_on_its_lattice_site": "6 at 2.38 Å"}, "size_correction_in_the_barrier_eV": -0.39, "by_the_learned_potential_alone": {"barrier_eV": 3.28, "energies_along_the_limiting_hop_without_size_correction_eV": [0.0, 0.17, 0.73, 2.15, 3.26, 3.67, 3.25, 2.17, 0.79, 0.19, 0.0], "limiting_hop_bows_by_Å": 0.2}}, "ground_state": {"method": "r²SCAN", "program": "dft", "energy_above_hull_meV_per_atom": 20, "magnetic_order": "none"}, "notes_on_the_results": {"notes": ["For comparison, r²SCAN by the DFT code puts the limiting saddle 3.35 eV above the same form of the vacancy, with the same correction for the cell's size, where HSE06 has 3.37.", "On the vacancy as r²SCAN had relaxed it, HSE06 found forces of 0.14 eV/Å (rms), and took 1 step, which moved atoms by up to 0.03 Å. On the saddle as r²SCAN had relaxed it, HSE06 found forces of 0.15 eV/Å (rms), and took 1 step, which moved atoms by up to 0.04 Å.", "The potential's own barrier is rough, as any over 3 eV is, since a potential learns few cells that are so squeezed.", "In the supercell the potential has 3.67 eV for the saddle that limits its own easiest path, and on the same structures, with no atom moved, a second potential, PET-OMat, has 3.51 eV."]}, "run_times": {"this_property": ["HSE06 single point, 5 runs: from 9 s (24 atoms, 16 k-points) to 51 s (95 atoms, 1 k-point, charged cell) on 16 vCPUs (AMD EPYC), summing to 3.1 min.", "r²SCAN single point, 6 runs: from 9 s (24 atoms, 16 k-points) to 32 s (95 atoms, 1 k-point, charged cell) on 4 vCPUs (AMD EPYC), summing to 2.4 min.", "The learned potential PET-MAD, relaxations and nudged elastic bands for a vacancy's hops, then single points of the smaller cell in PET-OMat (95 atoms, at least 1 path, minima and saddles relaxed again with 287 atoms): 6.1 min on 16 vCPUs (AMD EPYC).", "The learned potential PET-MAD, finite-difference Hessian to precondition DFT's steps, 2 runs (95 atoms): 2.7 to 2.8 min each on 4 vCPUs (AMD EPYC).", "Together these used 3.0 vCPU-hours."]}}